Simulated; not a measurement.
{"formula": "Sc2CoAgC", "space_group": "P4/mmm", "property": "relaxed structure and formation energy", "method": {"name": "r²SCAN", "program": "dft", "known_error": "On magnetic metals in our tests, it missed measured formation enthalpies by 0.08 eV per atom and volumes by 2% on average. Its competing phases and elements may have used one too. Put on one zero, their energies agreed within 0.13 meV per atom in nine of ten, but about one magnetic run in fifty ended in another state."}, "notes": ["A learned potential took the relaxation's first steps, and DFT finished it. No distortion of lower symmetry was looked for, except any that an order of spins or orbitals brings, so the crystal may be unstable against one.", "The hull is built from a list of measured and predicted phases of these elements, in the same method. Most of those were relaxed by a learned potential and then loosely by DFT, which in a few left the potential's cell as it was.", "In our tests the cohesive energies of 22 transition metals missed by 0.4 eV per atom on average, and a compound carries its elements' errors in proportion.", "The states at the Fermi level are averaged over about 0.1 eV.", "Our list of phases has no other structure of this formula, so none was compared.", "r²SCAN puts the magnetic metals Cr, Fe and Co too low in energy beside many of their compounds, so one that has been made can seem unstable, most of all where that element is among its competing phases. In our tests, the formation energies of CoSb, Co₂P, Zr₂Co, HfCo₂, FeGe, FeSi and Cr₃Si lay about 0.1 to 0.2 eV per atom above measured ones, but those of Pt's alloys with Cr or Fe (CrPt₃, FePt, FePt₃ and Fe₃Pt) lay about as far below.", "r²SCAN can give a metal moments that are too large, or that the real one lacks, and can choose the wrong order."], "structure": {"cell": {"a": 4.618, "c": 3.61}, "sites": [["Sc", "2e", 0, 0.5, 0.5], ["Co", "1a", 0, 0, 0], ["Ag", "1c", 0.5, 0.5, 0], ["C", "1b", 0, 0, 0.5]], "relaxed_in": "r²SCAN", "before_relaxation": {"source": "a calculated one from the Open Quantum Materials Database", "space_group": "P4/mmm", "cell": {"a": 4.629, "c": 3.626}, "sites": [["Sc", "2e", 0, 0.5, 0.5], ["Co", "1a", 0, 0, 0], ["Ag", "1c", 0.5, 0.5, 0], ["C", "1b", 0, 0, 0.5]]}}, "values": {"formation_energy_eV_per_atom": -0.403, "energy_above_hull_meV_per_atom": 16, "cohesive_energy_eV_per_atom": 5.06, "band_gap_eV": 0.0, "states_at_fermi_level_per_eV_per_atom": 0.35, "unenhanced_sommerfeld_coefficient_mJ_per_K2_per_mol_of_atoms": 0.83, "density_g_per_cm3": 5.8, "volume_Å3_per_atom": 15.39, "magnetic_order": "antiferromagnetic", "kind_of_order_is_decided_in_this_method": true, "net_moment_μB_per_formula_unit": 0.0, "dimensions_of_bonding": 3, "is_polar": false, "nearest_neighbours_Å": {"Co–C": 1.8, "Sc–C": 2.31, "Sc–Ag": 2.93}, "neighbours": {"Sc": "2 C at 2.31 Å (180° apart), 4 Co at 2.93 Å, 4 Ag at 2.93 Å and 6 Sc (4 at 3.27 and 2 at 3.61 Å)", "Co": "2 C at 1.80 Å (180° apart), 8 Sc at 2.93 Å and 4 Ag at 3.27 Å", "Ag": "8 Sc at 2.93 Å and 4 Co at 3.27 Å", "C": "2 Co at 1.80 Å (180° apart) and 4 Sc at 2.31 Å [CCo₂Sc₄ octahedron]"}, "shortest_distances_of_other_pairs_Å": {"Co–Co": 3.61, "Ag–Ag": 3.61}, "lowest_mixture_of_other_formulas": [{"formula": "ScAg2", "space_group": "I4/mmm", "share_of_atoms": 0.3, "formation_energy_eV_per_atom": -0.292, "structure_is_from": "the Materials Project"}, {"formula": "ScCo2", "space_group": "Fd-3m", "share_of_atoms": 0.265, "formation_energy_eV_per_atom": -0.275, "structure_is_from": "the Materials Project"}, {"formula": "Sc4C3", "space_group": "I-43d", "share_of_atoms": 0.247, "formation_energy_eV_per_atom": -0.641, "structure_is_from": "the Materials Project"}, {"formula": "Sc3CoC4", "space_group": "Immm", "share_of_atoms": 0.188, "formation_energy_eV_per_atom": -0.535, "structure_is_from": "the Materials Project"}], "energy_above_that_mixture_meV_per_atom": 16}, "notes_on_the_results": {"notes": ["The formation energy is relative to hcp Sc (ferromagnetic in r²SCAN, unlike the real metal; the moments lower it by about 40 meV per atom), ferromagnetic fcc Co (lower in r²SCAN than its usual form), fcc Ag and graphite."]}, "run_times": {"relaxation_and_ground_state": ["The learned potential PET-OMat, first guess at the structure, which DFT may not use (5 atoms): 8 s on 4 vCPUs (AMD EPYC).", "r²SCAN single point, 11 runs: from 8 s (5 atoms, 432 k-points, light settings) to 47 s (10 atoms, 576 k-points, spin-polarised) on 4 vCPUs (AMD EPYC), summing to 3.5 min.", "r²SCAN relaxation, 2 runs (5 atoms, 448 k-points): 11 s (4 steps) and 15 s (5 steps) on 4 vCPUs (AMD EPYC).", "r²SCAN relaxation (10 atoms, 256 k-points, spin-polarised, 5 steps): 15 s on 16 vCPUs (AMD EPYC).", "r²SCAN single point with band energies (10 atoms, 576 k-points, bands at 157 k-points, spin-polarised): 29 s on 16 vCPUs (AMD EPYC).", "Together these used 28 vCPU-minutes."]}}